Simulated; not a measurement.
{"material": "YCuP2", "space_group": "P4/nmm (129)", "method": "Plane-wave PAW DFT in our DFT code, on a perfect, fully ordered crystal, which may really be disordered, or stable only at another pressure or temperature. The main method, r²SCAN, relaxed it at 0 K within its space group, and searched its primitive cell for a lower electronic or magnetic state. Its Fermi surface is in r²SCAN, PBEsol, LAK (the meta-GGA of Lebeda, Aschebrock and Kümmel), HSE06 and r²SCAN with spin–orbit coupling, all from that structure and any moments, with no further search. Spin–orbit coupling is left out unless it's named. The interpolated bands were cut into sheets at a row of energies, for a thermal mean at 295 K, and Chambers's formula was summed over the electrons' semiclassical orbits on them, without magnetic breakdown. Except in any section on phonons, the scattering isn't calculated. Every state is assumed to have either the same mean free path λ or the same relaxation time, whose size then cancels from the weak-field Hall coefficient. In r²SCAN with spin–orbit coupling the sheets are the program's coarser ones, since the run with the usual ones failed. The Hall tensors for assumed scattering in r²SCAN, PBEsol, LAK, HSE06 and r²SCAN with spin–orbit coupling, at 295 and 0 K, and any bands' parts of them, come instead from further runs, in which our own code summed the weak-field limit of Chambers's formula over the sheets' triangles, with no orbits. Those sheets were cut at the usual accuracy.", "definitions": "The Hall tensor R is that of E = (R B) × J, and is negative for electrons. Its mean is a third of its trace. The Hall density is 1/|eR|, from that mean, and counts the carriers only for a single round pocket. ρλ is the resistivity times an equal path, and its mean is that of the mean conductivity. The Hall mobility is the size of the mean R over the mean resistivity, so in an anisotropic metal it mixes directions. It's left out where the anisotropy is extreme, or puts it above the mobility for every choice of axes. The ballistic conductance is per area of the named plane. x lies along a, y in the plane of a and b, and z at right angles to both.", "tests": "Our tests, as shares of a Hall tensor's largest component (or of 0.5e-10 m³/C, if that is more), for assumed scattering: in the main method, finer meshes and sheets moved about 4,000 metals' tensors at 0 K by a median 0.3%, about one in 100 by over 10%, and the worst by 56%. Our own sum over the triangles stands in for the orbits where the usual sheets failed, where ρλ differs over tenfold between directions, or where the tensors at 0 and 295 K lie very far apart. In PBEsol, VASP with BoltzTraP2 repeated 131 cells of up to 8 atoms within a median 2.5% for equal paths and 5% for equal times, though a tenth were over about 20% off, and the worst 73%. The finer settings moved the mean transverse magnetoresistance at 100 T nm by a median 0.3% of itself and up to 20%, where it's over 0.001%. HSE06's k-mesh is twice as coarse as the others', and neither it nor the phonons' meshes were tested.", "lab_check": "Our Hall coefficients missed their lab check, which was fixed beforehand for equal paths. In 15 nonmagnetic compounds at room temperature, two of them silicides and none an aluminide, the main method's differed from the measured ones by a median 59%, with one sign wrong, and 5 of 14 elements' signs were wrong too. For equal times the compounds' differed by 57%, with no sign wrong. With the phonons' own scattering they differed by 39%, with no sign wrong, in the 14 that gave a value. Most of the measurements are of films or were read off figures, and three doubtful ones were left out. Other studies of three of our worst misses, which we looked for only afterwards, differ from those used by up to tenfold and lie nearer to ours, so these figures may overstate our errors up to twofold.", "series": ["Crystals in P4/nmm with 2 Cu, 2 Y and 2+2 X in the primitive cell: Hall coefficients"], "doubts": ["Some of these results are doubtful; see the notes after them."], "with_the_phonons'_scattering": "Its phonons weren't calculated, so its stability is unchecked too.", "Hall_coefficient_at_295_K_for_assumed_scattering_1e-10_m3_C": {"r²SCAN": {"equal_mean_free_paths": {"field along a": 1.23, "field along c": 2.04, "mean": 1.5}, "equal_relaxation_times": {"field along a": -5.89, "field along c": 0.717, "mean": -3.69}}, "PBEsol": {"equal_mean_free_paths": {"field along a": 0.021, "field along c": 1.65, "mean": 0.563}, "equal_relaxation_times": {"field along a": -4.92, "field along c": 0.412, "mean": -3.14}}, "LAK": {"equal_mean_free_paths": {"field along a": 1.29, "field along c": 2.08, "mean": 1.55}, "equal_relaxation_times": {"field along a": -6.39, "field along c": 0.801, "mean": -3.99}}, "HSE06": {"equal_mean_free_paths": {"field along a": 1.18, "field along c": 2.06, "mean": 1.48}, "equal_relaxation_times": {"field along a": -5.75, "field along c": 0.711, "mean": -3.59}}, "r²SCAN with spin–orbit coupling": {"equal_mean_free_paths": {"field along a": 1.28, "field along c": 2.04, "mean": 1.54}, "equal_relaxation_times": {"field along a": -5.88, "field along c": 0.729, "mean": -3.68}}}, "its_mean_for_equal_paths": {"sign": "All 5 methods with a value have it positive, though they share that assumption.", "range_across_methods_1e-10_m3_C": 0.987, "as_percent_of_their_mean_size": 74.0, "equal_times_give_the_opposite_sign_in": ["r²SCAN", "PBEsol", "LAK", "HSE06", "r²SCAN with spin–orbit coupling"]}, "by_band_in_r²SCAN_for_equal_paths": {"about": "The bands near the Fermi level, upwards in energy, but for those with next to no part. Two that a screw axis sticks together on a face of the zone count as one.", "bands": [{"percent_of_the_conductivity": 27.9, "part_of_the_mean_Hall_coefficient_1e-10_m3_C": 2.29}, {"percent_of_the_conductivity": 72.1, "part_of_the_mean_Hall_coefficient_1e-10_m3_C": -0.786}]}, "magnetoresistance": {"about": "The rise of the resistivity in a field, in % and to no finer than 0.001, for equal paths. It depends only on the field times the path. A mean is over fields and currents along x, y and z. These values have no lab check.", "transverse_mean": {"r²SCAN": {"100 T nm": 0.77, "1000 T nm": 40.0}, "PBEsol": {"100 T nm": 1.1, "1000 T nm": 42.0}, "LAK": {"100 T nm": 0.7, "1000 T nm": 40.0}, "HSE06": {"100 T nm": 0.77, "1000 T nm": 41.0}, "r²SCAN with spin–orbit coupling": {"100 T nm": 1.1, "1000 T nm": 40.0}}, "longitudinal_mean": {"r²SCAN": {"100 T nm": 0.12, "1000 T nm": 1.7}, "PBEsol": {"100 T nm": 0.26, "1000 T nm": 2.3}, "LAK": {"100 T nm": 0.098, "1000 T nm": 1.6}, "HSE06": {"100 T nm": 0.14, "1000 T nm": 1.8}, "r²SCAN with spin–orbit coupling": {"100 T nm": 0.12, "1000 T nm": 1.6}}, "in_r²SCAN_at_100_T_nm": {"field along x": {"current along x": 0.017, "current along y": 0.028, "current along z": 1.6}, "field along y": {"current along x": 0.028, "current along y": 0.017, "current along z": 1.6}, "field along z": {"current along x": 0.72, "current along y": 0.72, "current along z": 0.32}}}, "Fermi_surface": {"r²SCAN": {"rho_lambda_1e-16_ohm_m2": {"along a": 13.2, "along c": 305.0, "mean": 19.4}, "mean_speed_1e5_m_s": 10.7, "ballistic_conductance_1e15_S_m2": {"(001)": 0.089, "(100)": 0.522, "(110)": 0.45, "(101)": 0.488, "(111)": 0.435}}, "PBEsol": {"rho_lambda_1e-16_ohm_m2": {"along a": 13.0, "along c": 217.0, "mean": 19.0}, "mean_speed_1e5_m_s": 10.0, "ballistic_conductance_1e15_S_m2": {"(001)": 0.103, "(100)": 0.53, "(110)": 0.459, "(101)": 0.496, "(111)": 0.444}}, "LAK": {"rho_lambda_1e-16_ohm_m2": {"along a": 13.3, "along c": 347.0, "mean": 19.6}, "mean_speed_1e5_m_s": 10.8, "ballistic_conductance_1e15_S_m2": {"(001)": 0.0847, "(100)": 0.517, "(110)": 0.445, "(101)": 0.484, "(111)": 0.43}}, "HSE06": {"rho_lambda_1e-16_ohm_m2": {"along a": 13.2, "along c": 412.0, "mean": 19.5}, "mean_speed_1e5_m_s": 12.5, "ballistic_conductance_1e15_S_m2": {"(001)": 0.077, "(100)": 0.519, "(110)": 0.45, "(101)": 0.486, "(111)": 0.434}}, "r²SCAN with spin–orbit coupling": {"rho_lambda_1e-16_ohm_m2": {"along a": 13.2, "along c": 303.0, "mean": 19.4}, "mean_speed_1e5_m_s": 10.7, "ballistic_conductance_1e15_S_m2": {"(001)": 0.0892, "(100)": 0.521, "(110)": 0.449, "(101)": 0.488, "(111)": 0.435}}}, "at_0_K": {"Hall_coefficient_1e-10_m3_C": {"r²SCAN": {"equal_mean_free_paths": {"field along a": 1.45, "field along c": 2.04, "mean": 1.65}, "equal_relaxation_times": {"field along a": -5.78, "field along c": 0.713, "mean": -3.62}}}, "largest_change_of_a_component_with_finer_meshes_and_sheets_in_r²SCAN": {"equal_mean_free_paths": {"1e-10_m3_C": 0.001, "percent_of_the_largest_component": 0.0}, "equal_relaxation_times": {"1e-10_m3_C": 0.012, "percent_of_the_largest_component": 0.2}}}, "copper_calculated_likewise": {"Hall_coefficient_at_295_K_1e-10_m3_C": {"with_the_phonons'_scattering": {"r²SCAN": -0.399, "PBEsol": -0.389, "RPBE": -0.477}, "equal_mean_free_paths": {"r²SCAN": -0.357, "PBEsol": -0.358, "LAK": -0.35, "HSE06": -0.375}, "equal_relaxation_times": {"r²SCAN": -0.452, "PBEsol": -0.453, "LAK": -0.444, "HSE06": -0.472}}, "transverse_magnetoresistance_at_100_T_nm_percent": {"r²SCAN": 0.027, "PBEsol": 0.027, "LAK": 0.027, "HSE06": 0.028}}, "structure_in_r²SCAN": {"conventional_cell": {"lengths_A": [3.7159, 3.7159, 9.7702], "angles_deg": [90.0, 90.0, 90.0]}, "primitive_vectors_A": [[3.7159, 0.0, 0.0], [0.0, 3.7159, 0.0], [0.0, 0.0, 9.7702]], "fractional_sites": [["Y", 0.5, 0.0, 0.2688], ["Y", 0.0, 0.5, 0.7312], ["Cu", 0.0, 0.0, 0.0], ["Cu", 0.5, 0.5, 0.0], ["P", 0.0, 0.0, 0.5], ["P", 0.5, 0.5, 0.5], ["P", 0.5, 0.0, 0.8479], ["P", 0.0, 0.5, 0.1521]]}, "notes_on_the_results": {"doubts": ["The mean Hall coefficient's sign depends on the scattering: r²SCAN's for equal paths is the opposite of that for equal times, and so may be wrong.", "In r²SCAN its ρλ differs 23-fold between directions, so a polycrystal's Hall coefficient can lie far from this mean.", "In r²SCAN, LAK, HSE06 and r²SCAN with spin–orbit coupling it conducts so poorly in some direction that the Hall components with the current or the Hall voltage along it, and so their mean, may be numerically unsure."]}, "run_times": ["r²SCAN relaxation of the crystal, with a search for lower electronic states, in our DFT code (8 atoms): 58 s on 32 vCPUs (AMD EPYC).", "r²SCAN Fermi sheets at 295 K, with their orbits in a magnetic field, in our DFT code (8 atoms): 121 s on 16 vCPUs (Intel Xeon).", "r²SCAN Fermi sheets at 0 K, with their orbits in a magnetic field, in our DFT code, 2 runs (8 atoms): 21 to 89 s each on 16 vCPUs (Intel Xeon).", "PBEsol Fermi sheets at 295 K, with their orbits in a magnetic field, in our DFT code (8 atoms): 92 s on 16 vCPUs (Intel Xeon).", "LAK Fermi sheets at 295 K, with their orbits in a magnetic field, in our DFT code (8 atoms): 114 s on 16 vCPUs (Intel Xeon).", "HSE06 Fermi sheets at 295 K, with their orbits in a magnetic field, in our DFT code (8 atoms): 90 s on 16 vCPUs (AMD EPYC).", "r²SCAN with spin–orbit coupling Fermi sheets at 295 K, with their orbits in a magnetic field, in our DFT code, in which at least one calculation stopped for want of memory: 85 s on 16 vCPUs (AMD EPYC).", "r²SCAN with spin–orbit coupling Fermi sheets at 295 K, with their orbits in a magnetic field, in our DFT code (8 atoms): 53 s on 16 vCPUs (Intel Xeon).", "r²SCAN Fermi sheets at 295 K, for the sum over their triangles, in our DFT code (8 atoms): 154 s on 16 vCPUs (Intel Xeon).", "PBEsol Fermi sheets at 295 K, for the sum over their triangles, in our DFT code (8 atoms): 51 s on 16 vCPUs (AMD EPYC).", "LAK Fermi sheets at 295 K, for the sum over their triangles, in our DFT code (8 atoms): 40 s on 16 vCPUs (AMD EPYC).", "HSE06 Fermi sheets at 295 K, for the sum over their triangles, in our DFT code (8 atoms): 284 s on 16 vCPUs (Intel Xeon).", "r²SCAN with spin–orbit coupling Fermi sheets at 295 K, for the sum over their triangles, in our DFT code (8 atoms): 222 s on 16 vCPUs (AMD EPYC).", "r²SCAN Fermi sheets at 0 K, for the sum over their triangles, in our DFT code (8 atoms): 18 s on 16 vCPUs (AMD EPYC)."]}